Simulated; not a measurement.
{"formula": "Ni3N", "space_group": "P6_322", "property": "core-level shift in X-ray photoemission", "of": {"line": "N 1s", "reference": "TiN, in space group 225"}, "method": {"name": "r²SCAN without spin–orbit coupling, with a core electron lifted to the Fermi level on one atom in a supercell of 48 atoms, and the valence electrons relaxed (ΔSCF). Our own script subtracts the reference crystal's result", "program": "VASP 6.6.1", "known_error": "In our tests on 43 lines of metals it missed the measured shifts by 0.3 eV on average, and Pd's and Pt's in intermetallics were about 0.6 too high."}, "notes": ["A positive shift is a higher binding energy than the reference's. The initial-state part is from the level's depth in the ground state, and the screening part is positive where the hole is screened less well than in the reference. Satellites, vibrations and surfaces are left out.", "The level's depth is from the crystal's own cell, and the screening part from two runs of the supercell with the same settings, with the hole and without. There the hole's atom is a species of its own, and the others may have softer PAW files.", "The reference was calculated at its measured structure."], "structure": {"cell": {"a": 4.573, "c": 4.238}, "sites": [["Ni", "6g", 0.329, 0, 0], ["N", "2c", "1/3", "2/3", 0.25]], "relaxed_in": "r²SCAN", "starting_structure": "a calculated one from the Materials Project"}, "values": {"binding_energy_from_the_fermi_level_eV": 398.36, "binding_energy_shift_eV": 1.19, "initial_state_part_eV": 1.49, "screening_part_eV": -0.29, "counted_from": "the Fermi level", "reference_counted_from": "the Fermi level"}, "ground_state": {"method": "r²SCAN", "program": "our DFT code", "energy_above_hull_meV_per_atom": 31, "magnetic_order": "none"}, "run_times": {"this_property": ["VASP, r²SCAN ground state with its core levels, 2 runs: 44 s (8 atoms, 1,452 k-points) and 46 s (2 atoms, 22×22×22 k-mesh) on 16 vCPUs (AMD EPYC).", "VASP, r²SCAN ΔSCF core-level binding energy from a ground state and a core-hole run, 2 runs (4×4×4 k-mesh): 6.1 min (54 atoms) and 11 min (48 atoms) on 16 vCPUs (AMD EPYC).", "Together these used 4.9 vCPU-hours.", "Its runs, timed or not, include those on its reference."]}}